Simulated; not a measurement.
{"formula": "La2ScIn", "space_group": "P2_1/m", "property": "orbital make-up of the electronic states", "method": {"name": "r²SCAN, with Löwdin's projections of the states", "program": "our DFT code", "known_error": "In our tests on 61 crystals, our DFT code and VASP agreed within 0.05 eV on a centre and 1 point on a share nine times in ten, but another choice of orbitals often changes a share by 10 to 60% of itself, and typically moves a centre by 0.1 eV, or by 0.3 for an early metal's d and 0.7 for a metal's p."}, "notes": ["Our DFT code projects the states on free atoms' orbitals, made orthogonal by Löwdin's method, and our own script averages over energy, so counts and shares are approximate.", "A shell's centre is the mean energy of the middle 80% of its filled states, over all its element's atoms, and its marks are the means around their 10% and 90% points. Its count includes its share of the bonds, so a formally empty shell has one too.", "Energies are from the Fermi level, and states are counted down to −12 eV, or −17 for La 5d, Sc 3d, In 5s and In 5p. A shell may have gaps between its marks, so its centre is a mean and needn't be a level. Weight in a distant band can pull a mark far out, and the centre too.", "Densities of states are of both spins, and are converged to about 5%, except beside narrow peaks and in dips. Those at the Fermi level are averaged over about 0.1 eV, so beside a steep edge they take in its tail.", "The rest of the states lies in shells that aren't named, such as most elements' outer s, or in no orbital, as between the atoms. Most metals' empty p shells aren't projected on, so their neighbours' counts and shares take in part of that weight.", "The d shells of La and Sc are wide enough to take in part of the neighbours' states, so their weight in the filled states and at the Fermi level can be too high.", "The f shell of La is empty in the free atom, so its count is mixed in from other states, and its weight in the filled states and at the Fermi level depends much on the projection.", "These states are calculated without spin–orbit coupling, which would split In 5p."], "caution": "The crystal's structure or ground state is in some doubt; see the notes after the results.", "values": {"filled_shells": {"La 5d": {"electrons_per_atom": 2.4, "centre_eV": -1.15, "lower_mark_eV": -3.4, "upper_mark_eV": -0.3}, "La 4f": {"electrons_per_atom": 0.1, "centre_eV": -0.73, "lower_mark_eV": -2.1, "upper_mark_eV": -0.1}, "Sc 3d": {"electrons_per_atom": 1.6, "centre_eV": -0.9, "lower_mark_eV": -3.0, "upper_mark_eV": -0.2}, "In 5s": {"electrons_per_atom": 1.2, "centre_eV": -5.49, "lower_mark_eV": -6.0, "upper_mark_eV": -4.3}, "In 5p": {"electrons_per_atom": 2.3, "centre_eV": -1.53, "lower_mark_eV": -2.6, "upper_mark_eV": -0.5}}, "states_at_the_fermi_level_per_eV_per_atom": 0.77, "mean_states_per_eV_per_atom_in_ranges_from_the_fermi_level": {"−1.5 to 0 eV": 1.14, "−0.3 to 0 eV": 0.94, "0 to 0.3 eV": 0.86, "0 to 1.5 eV": 1.41}, "shares_at_the_fermi_level_percent": {"La 5d": 47, "Sc 3d": 26, "In 5p": 12, "La 4f": 6, "In 5s": 1, "the rest": 9}, "states_at_the_fermi_level_per_eV_per_atom_of_its_element": {"La 5d": 0.73, "La 4f": 0.085, "Sc 3d": 0.79, "In 5s": 0.023, "In 5p": 0.36}}, "structure": {"cell": {"a": 6.92, "b": 5.245, "c": 7.025, "beta": 104.76}, "sites": [["La", "2e", 0.1669, 0.25, 0.4075], ["La", "2e", 0.1757, 0.25, 0.9238], ["Sc", "2e", 0.6041, 0.25, 0.7769], ["In", "2e", 0.6285, 0.25, 0.2868]], "relaxed_in": "r²SCAN", "starting_structure": "a calculated one from the Alexandria database"}, "ground_state": {"method": "r²SCAN", "program": "our DFT code", "energy_above_hull_meV_per_atom": 82, "magnetic_order": "antiferromagnetic"}, "notes_on_the_results": {"notes": ["Within 1.5 eV of the Fermi level the density of states, per eV and atom and averaged over about 0.1 eV, is highest (2.09) at the upper end of that range. Within 1.5 eV of the Fermi level it is lowest (0.74) at +0.05 eV.", "The remaining notes are on the crystal's structure and ground state.", "DFT often gives a metal weak moments that the real one lacks, so this one's may not be real."]}, "run_times": {"this_property": ["Our DFT code, r²SCAN single point with density of states (16 atoms, 126 k-points, 650-point k-mesh for the density of states, spin-polarised): 5.5 min on 16 vCPUs (Intel Xeon)."]}}